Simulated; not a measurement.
{"formula": "LaAu4", "space_group": "I4/mmm", "property": "Bader charges", "method": {"name": "r²SCAN, with Bader's analysis of the density", "program": "our DFT code", "known_error": "In our tests on over 100 crystals, our DFT code's and VASP's mean charges of an element differed by 0.01 e in the median, and by about 0.3 e at most, in perchlorates, where our DFT code's match a calculation with all the electrons."}, "notes": ["A Bader charge is not an oxidation state: in a salt it's usually smaller, and in an alloy it also counts how the atoms share the space.", "Our own script averages the atoms' charges, and gives any maximum of the density on a bond between two like atoms of a non-metal or metalloid to those atoms.", "Electrons between the atoms, as in an electride, count as an atom's unless the density has a maximum there.", "The values leave out spin–orbit coupling."], "structure": {"cell": {"a": 6.648, "c": 4.921}, "sites": [["La", "2a", 0, 0, 0], ["Au", "8j", 0.2014, 0.5, 0]], "relaxed_in": "r²SCAN", "starting_structure": "a calculated one from the Open Quantum Materials Database"}, "values": {"mean_charges_e": {"La": 1.77, "Au": -0.44}, "mean_basin_volumes_Å3": {"La": 20.5, "Au": 22.1}}, "ground_state": {"method": "r²SCAN", "program": "our DFT code", "energy_above_hull_meV_per_atom": 31, "magnetic_order": "none"}, "notes_on_the_results": {"notes": ["The remaining notes are on the crystal's structure and ground state.", "The crystal's relaxation began in space group I4/m with 5 atoms in the primitive cell, and ended within 0.03 Å of the higher symmetry of space group I4/mmm."]}, "run_times": {"this_property": ["Our DFT code, r²SCAN single point with Bader charges (5 atoms, 864 k-points): 17 s on 4 vCPUs (AMD EPYC)."]}}